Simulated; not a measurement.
{"formula": "LaNi2Si", "space_group": "R-3m", "property": "surface energy and work function", "of": {"face": "(1 0 -1 1)", "termination": "half a plane of Si, with Ni at 1.02 Å beneath it as cut"}, "method": {"name": "r²SCAN on a slab", "program": "dft", "known_error": "In our r²SCAN tests, work functions were 0.2 eV too low on average and up to 0.7 (37 faces of 16 crystals), and five elements' mean surface energies within 21% of measurement; compounds' are untested."}, "notes": ["The slab has no spin, so any moment that Ni would take up at the face is left out.", "The surface stress is rough: in our test on one face of a metal, it went from 0.8 to 1.9 N/m with the mesh and the thickness.", "The cut leaves half of one plane on each side, and a face that ends in a whole plane can have very different values.", "The slab is bare and stoichiometric. A learned potential (PET-OMat) chose its cut and starting positions, from which r²SCAN relaxed it. A reconstruction may have been missed, and no other thickness was tried."], "values": {"surface_energy_J_per_m2": 1.65, "work_function_eV": 4.02, "tensile_surface_stress_averaged_over_directions_N_per_m": 0.9, "outer_atoms_move_out_from_slab_middle_A": {"Si": -0.39}}, "structure": {"cell": {"a": 3.985, "c": 15.147}, "sites": [["La", "3a", 0, 0, 0], ["Ni", "6c", 0, 0, 0.1977], ["Si", "3b", 0, 0, 0.5]], "relaxed_in": "r²SCAN", "starting_structure": "a measured one from the Crystallography Open Database", "slab": {"atoms": 40, "thickness_A": 16.8, "surface_cell": {"a": 3.98, "b": 10.36, "gamma": 90.0}}}, "ground_state": {"method": "r²SCAN", "program": "dft", "energy_above_hull_meV_per_atom": 0, "magnetic_order": "none"}, "notes_on_the_results": {"notes": ["The cut breaks 14.5 La–Si (3.42 Å), 14.5 Ni–Si (2.35 Å), 9.7 La–La (3.98 Å), 9.7 La–Ni (3.08 Å) and 4.8 Ni–Ni (2.49 Å) bonds per nm², for the two new faces together.", "Another cut of this face gives 1.67 J/m², as the mean of its two sides."]}, "run_times": {"this_property": ["The learned potential PET-OMat, first guess at the structure, which DFT may not use (4 atoms): 8 s on 4 vCPUs (AMD EPYC).", "The learned potential PET-OMat, screening and relaxations of candidate slabs, 3 runs (at most 112 atoms): from 23 s (1 face) to 81 s (14 faces) on 16 vCPUs (Intel Xeon), summing to 2.1 min.", "r²SCAN relaxation in a fixed cell, 5 runs (cell with vacuum): from 17 s (12 atoms, 100 k-points, 5 steps) to 99 s (40 atoms, 40 k-points, 7 steps) on 16 vCPUs (AMD EPYC), summing to 4.3 min.", "r²SCAN single point, 4 runs: from 27 s (4 atoms, 2,548 k-points) to 58 s (4 atoms, 3,920 k-points) on 4 vCPUs (AMD EPYC), summing to 2.7 min.", "r²SCAN single point, 6 runs: from 34 s (8 atoms, 1,456 k-points) to 79 s (40 atoms, 84 k-points, cell with vacuum) on 16 vCPUs (AMD EPYC), summing to 4.8 min.", "Together these used 3.2 vCPU-hours.", "These runs were for 5 cuts of its faces together."]}}